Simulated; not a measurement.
{"formula": "V2NiRh", "space_group": "I4/mmm", "property": "plasma frequency and Fermi velocity", "method": {"name": "r²SCAN", "program": "The DFT code and BoltzTraP2 26.3.1", "known_error": "In our tests on 28 metals, its plasma frequencies missed the measured ones by 13% in the median and were mostly too high, most of all in the magnets Fe and FeSn, at 1.7 and 2.6 times the measured."}, "notes": ["BoltzTraP2 interpolated the bands from 330 irreducible k-points. The sums over the Fermi surface are at 300 K, without spin–orbit coupling. The plasma frequency is Drude's, unscreened. All electrons are taken to have one mean free path λ, which isn't calculated. Correlations that make electrons heavier are left out."], "structure": {"cell": {"a": 3.681, "c": 7.381}, "sites": [["V", "4d", 0, 0.5, 0.25], ["Ni", "2a", 0, 0, 0], ["Rh", "2b", 0, 0, 0.5]], "relaxed_in": "r²SCAN", "starting_structure": "a calculated one from the Alexandria database"}, "values": {"plasma_frequency_eV": 6.1, "rms_fermi_velocity_1e5_m_per_s": 4.42, "resistivity_times_mean_free_path_1e-16_ohm_m2": 6.29, "lowest_plasma_frequency_eV": 6.05, "highest_plasma_frequency_eV": 6.13, "resistivity_times_mean_free_path_along_best_axis_1e-16_ohm_m2": 6.04, "resistivity_times_mean_free_path_along_worst_axis_1e-16_ohm_m2": 6.87}, "ground_state": {"method": "r²SCAN", "program": "dft", "energy_above_hull_meV_per_atom": 38, "magnetic_order": "none"}, "notes_on_the_results": {"notes": ["The plasma frequency is 6.13 eV in the ab plane and 6.05 along c, with a root mean square of 6.10. On their own k-mesh, these sums have 0.91 states per eV and atom at the Fermi level.", "The resistivity times λ is 6.04 × 10⁻¹⁶ Ω m² in the ab plane and 6.87 along c, with a harmonic mean of 6.29."]}, "run_times": {"this_property": ["r²SCAN single point with band energies, 3 runs (4 atoms, 864 k-points): from 11 s (bands at 153 k-points) to 18 s (bands at 320 k-points) on 4 vCPUs (Intel Xeon), summing to 45 s.", "BoltzTraP2, band interpolation and Boltzmann transport, 2 runs (4 atoms, 4 bands): 9 s (153 irreducible k-points) and 9 s (330 irreducible k-points) on 4 vCPUs (Intel Xeon).", "Together these used 4.2 vCPU-minutes."]}}